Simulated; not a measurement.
{"series": "Scattering at the faces of W (bcc), with about 8 H atoms on each nm², laid at random and annealed", "what_changes": "the face", "about": "These values are gathered from the members' own records, and the series may have further members that aren't given here. A pair of members is compared in the methods that have both. The methods disagree on it if two put it in opposite orders, each by more than any stated margin, and it's otherwise too close to tell if one is within that margin. Signs are counted likewise. A percentage is null where the mean size is within the margin. Agreement between methods doesn't show that they're right.", "quantities": [{"quantity": "drift_lost", "methods_and_checks": ["Plane-wave PAW DFT in the DFT code gave the probabilities with which the face reflects each Bloch state at the Fermi level of a half-infinite crystal into each other one. Boltzmann's equation then gave what that costs a current along the face, with the crystal's own band velocities and one mean free path for all states. Nothing is fitted. Structures were relaxed in r²SCAN (with rVV10 under a sheet), in cells about 1 nm wide, but for steps and ordered layers. A learned potential first relaxed any defects and roughness, and annealed or melted any cover that was laid at random, which may have ordered. All methods share those structures. Faces and their endings were chosen by their geometry, and not by their energies. drift_lost is 0 for a face that keeps every electron's velocity along it, and 1 for a diffuse one, and it passes 1 where electrons are turned back. One minus it is the specularity that gives a thick film the same resistivity under Fuchs' boundary condition on this crystal's own Fermi surface. That isn't the one that the free-electron formula would fit, nor the share that keeps its wavevector. The added resistivity times the thickness is for one such face on a film that is much thicker than the mean free path, and doesn't depend on that path. Both are means over the current's directions in the face, unless one is named. A point defect's cross-section is the rise in drift_lost over the flat bare face's, times the area for each defect. The atoms are frozen. Left out are roughness on scales beyond the cell, any conduction by surface states or by a covering layer itself, collisions while an electron lingers at the face, and a thin film's own quantised bands. This method missed its lab check. The main method differed from 14 measured rises in resistivity of thin single-crystal films, of 6 elemental metals, by a factor of 1.8 on average (all too low), with a guessed roughness or cover and the other face diffuse. In the one magnet it was over fourfold too low. It differed from 12 measured effects of covering or roughening a face by a factor of 2.0 on average, and on differences between one metal's covers did hardly better than predicting none. Nearly all of those measurements are from one laboratory. No compound has a firm check. Earlier calculations of scattering at faces missed too. For adsorbates in eight small cells, a cutoff of 570 eV, a thicker slab and a denser self-consistent mesh each moved drift_lost by at most 1.5%, four times the summed k-points by at most 3% (but one bare face's by 7%), and a deeper and finer relaxation by at most 6%. Cells 1.5 times as wide moved it by at most 3% for four rough faces and by +13% for an oxidised one, and raised four lone adsorbates' cross-sections by 0 to 23%. A smearing of 0.2 eV can itself change a face's reflections. Quantum wave packets, in tight-binding models fitted to DFT, were run on wide unrelaxed films 4 to 10 nm thick, with a lifetime of 15 fs. Their rise over the bulk's resistivity was the following multiple of this model's for the same finite film: 1.07 to 1.4 for rough Cu(111) and Cu(100), 1.4 to 1.6 for rough Rh(111), 1.6 to 2.4 for rough Mo(100), 0.8 to 0.9 for flat Cu(111), 1.2 to 1.3 for flat Rh(111), and 1.6 to 1.9 for flat Mo(100). On flat Cu(100) they gave a rise of 2 to 4%, where this model gives under 0.5%."], "members": [{"member": "W(110)", "r²SCAN": 0.229, "PBEsol": 0.26, "LAK": 0.205, "PBEsol+SOC": 0.256}, {"member": "W(100)", "note": "In this cell the flat bare face is reconstructed, with its outermost atoms 0.27 Å rms off the crystal's period. It may differ in another cell or when warm. Its two samples' drift_lost differs by 0.09.", "r²SCAN": 0.784, "PBEsol": 0.806, "LAK": 0.785, "PBEsol+SOC": 0.742}], "agreement": {"margin": 0.02, "all methods": {"on_each_member's_sign": {"agree": 2, "disagree": 0}, "on_each_pair's_order": {"agree": 1, "disagree": 0}}, "PBEsol against r²SCAN": {"on_each_member's_sign": {"agree": 2, "disagree": 0}, "on_each_pair's_order": {"agree": 1, "disagree": 0}, "mean_difference": 0.0265, "mean_absolute_difference_as_percent_of_the_mean_size": 5.2, "mean_absolute_difference_in_changes_between_members_as_percent_of_their_mean_size": 1.6}, "LAK against r²SCAN": {"on_each_member's_sign": {"agree": 2, "disagree": 0}, "on_each_pair's_order": {"agree": 1, "disagree": 0}, "mean_difference": -0.0115, "mean_absolute_difference_as_percent_of_the_mean_size": 2.5, "mean_absolute_difference_in_changes_between_members_as_percent_of_their_mean_size": 4.5}, "PBEsol+SOC against r²SCAN": {"on_each_member's_sign": {"agree": 2, "disagree": 0}, "on_each_pair's_order": {"agree": 1, "disagree": 0}, "mean_difference": -0.0075, "mean_absolute_difference_as_percent_of_the_mean_size": 6.8, "mean_absolute_difference_in_changes_between_members_as_percent_of_their_mean_size": 12.4}}}, {"quantity": "one face's added resistivity times the film's thickness, in µΩ cm nm", "methods_and_checks": ["Plane-wave PAW DFT in the DFT code gave the probabilities with which the face reflects each Bloch state at the Fermi level of a half-infinite crystal into each other one. Boltzmann's equation then gave what that costs a current along the face, with the crystal's own band velocities and one mean free path for all states. Nothing is fitted. Structures were relaxed in r²SCAN (with rVV10 under a sheet), in cells about 1 nm wide, but for steps and ordered layers. A learned potential first relaxed any defects and roughness, and annealed or melted any cover that was laid at random, which may have ordered. All methods share those structures. Faces and their endings were chosen by their geometry, and not by their energies. drift_lost is 0 for a face that keeps every electron's velocity along it, and 1 for a diffuse one, and it passes 1 where electrons are turned back. One minus it is the specularity that gives a thick film the same resistivity under Fuchs' boundary condition on this crystal's own Fermi surface. That isn't the one that the free-electron formula would fit, nor the share that keeps its wavevector. The added resistivity times the thickness is for one such face on a film that is much thicker than the mean free path, and doesn't depend on that path. Both are means over the current's directions in the face, unless one is named. A point defect's cross-section is the rise in drift_lost over the flat bare face's, times the area for each defect. The atoms are frozen. Left out are roughness on scales beyond the cell, any conduction by surface states or by a covering layer itself, collisions while an electron lingers at the face, and a thin film's own quantised bands. This method missed its lab check. The main method differed from 14 measured rises in resistivity of thin single-crystal films, of 6 elemental metals, by a factor of 1.8 on average (all too low), with a guessed roughness or cover and the other face diffuse. In the one magnet it was over fourfold too low. It differed from 12 measured effects of covering or roughening a face by a factor of 2.0 on average, and on differences between one metal's covers did hardly better than predicting none. Nearly all of those measurements are from one laboratory. No compound has a firm check. Earlier calculations of scattering at faces missed too. For adsorbates in eight small cells, a cutoff of 570 eV, a thicker slab and a denser self-consistent mesh each moved drift_lost by at most 1.5%, four times the summed k-points by at most 3% (but one bare face's by 7%), and a deeper and finer relaxation by at most 6%. Cells 1.5 times as wide moved it by at most 3% for four rough faces and by +13% for an oxidised one, and raised four lone adsorbates' cross-sections by 0 to 23%. A smearing of 0.2 eV can itself change a face's reflections. Quantum wave packets, in tight-binding models fitted to DFT, were run on wide unrelaxed films 4 to 10 nm thick, with a lifetime of 15 fs. Their rise over the bulk's resistivity was the following multiple of this model's for the same finite film: 1.07 to 1.4 for rough Cu(111) and Cu(100), 1.4 to 1.6 for rough Rh(111), 1.6 to 2.4 for rough Mo(100), 0.8 to 0.9 for flat Cu(111), 1.2 to 1.3 for flat Rh(111), and 1.6 to 1.9 for flat Mo(100). On flat Cu(100) they gave a rise of 2 to 4%, where this model gives under 0.5%."], "members": [{"member": "W(110)", "r²SCAN": 3.33, "PBEsol": 3.49, "LAK": 3.35, "PBEsol+SOC": 4.03}, {"member": "W(100)", "note": "In this cell the flat bare face is reconstructed, with its outermost atoms 0.27 Å rms off the crystal's period. It may differ in another cell or when warm. Its two samples' drift_lost differs by 0.09.", "r²SCAN": 15.26, "PBEsol": 13.95, "LAK": 17.99, "PBEsol+SOC": 15.0}], "agreement": {"margin": 0.3, "all methods": {"on_each_member's_sign": {"agree": 2, "disagree": 0}, "on_each_pair's_order": {"agree": 1, "disagree": 0}}, "PBEsol against r²SCAN": {"on_each_member's_sign": {"agree": 2, "disagree": 0}, "on_each_pair's_order": {"agree": 1, "disagree": 0}, "mean_difference": -0.575, "mean_absolute_difference_as_percent_of_the_mean_size": 7.9, "mean_absolute_difference_in_changes_between_members_as_percent_of_their_mean_size": 12.3}, "LAK against r²SCAN": {"on_each_member's_sign": {"agree": 2, "disagree": 0}, "on_each_pair's_order": {"agree": 1, "disagree": 0}, "mean_difference": 1.37, "mean_absolute_difference_as_percent_of_the_mean_size": 14.8, "mean_absolute_difference_in_changes_between_members_as_percent_of_their_mean_size": 22.7}, "PBEsol+SOC against r²SCAN": {"on_each_member's_sign": {"agree": 2, "disagree": 0}, "on_each_pair's_order": {"agree": 1, "disagree": 0}, "mean_difference": 0.22, "mean_absolute_difference_as_percent_of_the_mean_size": 5.2, "mean_absolute_difference_in_changes_between_members_as_percent_of_their_mean_size": 8.0}}}]}